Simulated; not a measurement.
{"formula": "Sc2P3N7", "space_group": "P-42_1m", "property": "band gap under pressure", "method": {"name": "r²SCAN, from cells of slightly less and more volume with the shape and atoms relaxed, at 0 K", "program": "dft", "known_error": "In our tests of r²SCAN on nine mostly stiff crystals without moments, the gap's dE/d ln V was on average 1.0 eV from the measured one and its dE/dP 7 meV per GPa, though a soft crystal's error per GPa can be many times that."}, "notes": ["The remaining notes are on the crystal's structure and ground state.", "The gap in r²SCAN is typically 20 to 30% too narrow, by our tests."], "values": {"gap_slope_with_pressure_meV_per_GPa": 17.0, "gap_slope_with_log_volume_eV": -3.29, "least_direct_gap_slope_with_log_volume_eV": -5.04, "hydrostatic_bulk_modulus_GPa": 194}, "structure": {"cell": {"a": 7.218, "c": 4.793}, "sites": [["Sc", "4e", 0.1567, 0.6567, 0.4794], ["P", "2a", 0, 0, 0], ["P", "4e", 0.3562, 0.8562, 0.0384], ["N", "2c", 0, 0.5, 0.8105], ["N", "4e", 0.359, 0.859, 0.7095], ["N", "8f", 0.0901, 0.1597, 0.801]], "relaxed_in": "r²SCAN", "starting_structure": "a guess, made by putting other elements into another crystal's structure, and relaxing or resizing it with learned potentials"}, "ground_state": {"method": "r²SCAN", "program": "dft", "energy_above_hull_meV_per_atom": 0, "band_gap_eV": 3.21, "magnetic_order": "none"}, "notes_on_the_results": {"notes": ["With 2% less and more volume (steps of 0.02 in ln V), and the shape and atoms relaxed, the pressure changes by +4.06 and −3.69 GPa, which is a bulk modulus of 194 GPa. Each 1% of volume changes a by 0.29% and c by 0.42%.", "The r²SCAN gap changes by +66 meV when squeezed and by −66 meV when stretched, so dE/d ln V is −3.29 eV and dE/dP is 17.0 meV per GPa.", "The least direct gap changes by +100 meV when squeezed and by −102 meV when stretched, so its dE/d ln V is −5.04 eV and its dE/dP is 26.1 meV per GPa."]}, "run_times": {"this_property": ["r²SCAN relaxation in a fixed cell, 5 runs (24 atoms, 144 k-points): from 13 s (2 steps) to 25 s (5 steps) on 16 vCPUs (AMD EPYC), summing to 93 s.", "r²SCAN single point with band energies, 2 runs (24 atoms, 48 k-points, bands at 32 k-points): 23 to 26 s each on 4 vCPUs (AMD EPYC).", "r²SCAN single point with band energies (24 atoms, 48 k-points, bands at 32 k-points): 10 s on 16 vCPUs (AMD EPYC).", "Together these used 31 vCPU-minutes."]}}